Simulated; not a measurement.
{"formula": "K6Po2O", "space_group": "P-3m1", "property": "refractive index and optical absorption", "method": {"name": "r²SCAN+rVV10 by independent particles, moved to HSE06's gap, without excitons, local fields, phonons or spin–orbit coupling", "program": "dft", "known_error": "In our tests on 54 crystals with direct gaps over 1.2 eV, it missed the refractive index measured below the gap by 3% on average, while Abbe numbers were about a quarter too high, and absorption near the edge was often only half the measured."}, "notes": ["If p, d or f levels of Po form a band edge, spin–orbit coupling mixes them, which can shrink the spread between polarisations.", "The onsets share the error of HSE06's gap. We have no test against measurement on compounds of Po or At, and in our tests on 56 of Tl, Pb or Bi, HSE06 without spin–orbit coupling missed the measured gap by 0.5 eV on average, and was usually too wide.", "The remaining notes are on the crystal's structure and ground state.", "Nearly all the compounds of Po from which the hull is built are copies of like elements' compounds, so a missing competing phase is likelier than usual.", "Without spin–orbit coupling, the gap in r²SCAN+rVV10 of a compound of Pb, Bi or Po can be far wider than the real one, as it is in PbTe and Bi₂Te₃.", "With spin–orbit coupling a gap in r²SCAN+rVV10 is usually too narrow, so it needn't be nearer the real one than the gap without."], "caution": "Some of these results are doubtful; see the notes after them.", "values": {"refractive_index_at_long_wavelengths": 2.04, "electronic_permittivity": 4.17, "refractive_index_at_589_nm": 2.29, "refractive_index_at_589_nm_by_polarisation": {"across c": 2.3, "along c": 2.26}, "birefringence_at_long_wavelengths": 0.021, "birefringence_at_589_nm": 0.043, "abbe_number": null, "onset_of_direct_absorption_at_1_per_μm_eV": 2.15, "onset_above_band_gap_eV": 0.04, "onset_of_direct_absorption_at_10_per_μm_eV": 3.06, "direct_absorption_at_589_nm_per_μm": 0.35, "efficiency_of_an_ideal_solar_cell_0.5_μm_thick_by_direct_absorption_percent": 18.7}, "structure": {"cell": {"a": 7.6, "c": 6.025}, "sites": [["K", "6i", 0.1686, 0.8314, 0.2208], ["Po", "2d", "1/3", "2/3", 0.729], ["O", "1a", 0, 0, 0]], "relaxed_in": "r²SCAN+rVV10", "starting_structure": "a guess, made by putting other elements into another crystal's structure, with its cell estimated from like compounds, by learned potentials and a fit to DFT's volumes"}, "ground_state": {"method": "r²SCAN+rVV10", "program": "dft", "energy_above_hull_meV_per_atom": 0, "magnetic_order": "none"}, "notes_on_the_results": {"notes": ["Every transition is moved up by 0.51 eV, which makes the least direct gap 2.10 eV, as in HSE06. That is also its band gap.", "The transition across r²SCAN+rVV10's least direct gap, at Γ, is allowed: its Kane energy 2|p|²/m is 2.20 eV, as a mean over polarisations (3.3 across c and 0.00 along c). That is summed over the 2 transitions within about 0.03 eV of the lowest.", "Some polarisation reaches 1 per μm at 2.12 eV, and at 2.38 eV all of them do, a spread of 0.26 eV. By axis, it is first reached at 2.12 eV across c and 2.38 eV along c.", "Up to 9 eV, the mean ε₂, smoothed by 0.1 eV, has peaks of 2.1 at 3.4 eV and 8.1 at 5.3 eV.", "Light of 589 nm lies above the direct gap, so the index there is the real part of a complex one, which we haven't tested and which can change fast with the wavelength. The mean index rises by 0.1461 from 656 to 486 nm, for an Abbe number of 8.8, which doesn't count, since the crystal absorbs at or near those wavelengths.", "Sunlight (AM1.5G) offers 12.4 mA/cm² above the band gap of 2.10 eV, of which a film 500 nm thick on a mirror, with no reflection at its front, absorbs 11.3. With only the radiative loss of a perfect absorber with that gap, a film's efficiency would be 18.7%.", "Spin–orbit coupling, which is left out, narrows the least direct gap by 0.54 eV, and may move the onsets by as much. The absorption at 589 nm could then be much stronger. A solar cell's efficiency could be far from this one."]}, "run_times": {"this_property": ["HSE06 single point with band energies (9 atoms, 36 k-points, bands at 3 k-points): 28 s on 16 vCPUs (Intel Xeon).", "r²SCAN+rVV10 single point with independent-particle optics, 2 runs (9 atoms, 80 k-points): 25 s (1 k-point for the optics, 19 empty bands) and 8.0 min (53 empty bands, k·p interpolation between the k-points) on 4 vCPUs (Intel Xeon).", "Together these used 41 vCPU-minutes."]}}